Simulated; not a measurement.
{"formula": "C24H24FeN6O2S2", "space_group": "P-1", "property": "refractive index and optical absorption", "method": {"name": "r²SCAN+rVV10 by independent particles, moved to HSE06's gap, without excitons, local fields, phonons or spin–orbit coupling", "program": "dft", "known_error": "We have no test on magnets, and in our tests on 54 other crystals with direct gaps over 1.2 eV, it missed the refractive index measured below the gap by 3% on average."}, "notes": ["The onsets share the error of HSE06's gap. In our tests on 44 magnetic insulators of 3d metals, HSE06 missed the measured gap, mostly an edge of absorption, by 0.7 eV on average, and was usually too wide.", "Coordinates of k are in the reciprocal axes of the conventional cell.", "The remaining notes are on the crystal's structure and ground state.", "Without a U, the gap in r²SCAN+rVV10 of a compound with moments on an open d shell can be several times too narrow.", "r²SCAN+rVV10 can choose the wrong magnetic order, or give one to a crystal that really has none."], "caution": "Some of these results are doubtful; see the notes after them.", "structure": {"cell": {"a": 7.671, "b": 8.907, "c": 9.193, "alpha": 100.9, "beta": 94.89, "gamma": 110.02}, "sites": [["N", "2i", 0.0824, 0.3819, 0.7696], ["N", "2i", 0.1752, 0.2334, 0.1633], ["N", "2i", 0.198, 0.0433, 0.8576], ["H", "2i", 0.0366, 0.7691, 0.1529], ["H", "2i", 0.0664, 0.1728, 0.3496], ["H", "2i", 0.0539, 0.2206, 0.5706], ["H", "2i", 0.1236, 0.5608, 0.9628], ["H", "2i", 0.299, 0.7919, 0.8546], ["H", "2i", 0.2958, 0.3154, -0.0119], ["H", "2i", 0.3279, 0.8276, 0.2402], ["H", "2i", 0.3573, 0.7336, 0.5943], ["H", "2i", 0.3372, 0.0323, 0.2602], ["H", "2i", 0.4022, 0.9347, 0.0983], ["H", "2i", 0.436, 0.6755, 0.4022], ["H", "2i", 0.4686, 0.6039, 0.1377], ["Fe", "1a", 0, 0, 0], ["C", "2i", 0.113, 0.3492, 0.6282], ["C", "2i", 0.1504, 0.538, 0.8483], ["C", "2i", 0.1571, 0.2724, 0.3079], ["C", "2i", 0.2137, 0.4701, 0.5575], ["C", "2i", 0.2505, 0.6669, 0.7885], ["C", "2i", 0.2384, 0.0392, 0.7361], ["C", "2i", 0.2444, 0.4302, 0.4008], ["C", "2i", 0.2823, 0.6325, 0.642], ["C", "2i", 0.2856, 0.3522, 0.1052], ["C", "2i", 0.3059, 0.9155, 0.1797], ["C", "2i", 0.3599, 0.5511, 0.3374], ["C", "2i", 0.3801, 0.5113, 0.1886], ["O", "2i", 0.1173, 0.8536, 0.1026], ["S", "2i", 0.2915, 0.0269, 0.5688]], "relaxed_in": "r²SCAN+rVV10", "starting_structure": "a measured one from the Crystallography Open Database"}, "values": {"refractive_index_at_long_wavelengths": 1.85, "electronic_permittivity": 3.43, "refractive_index_at_589_nm": 2.0, "refractive_index_at_589_nm_by_polarisation": {"at 26° from a": 1.58, "at 49° from b": 2.05, "at 36° from c": 2.3}, "birefringence_at_long_wavelengths": 0.548, "birefringence_at_589_nm": 0.728, "abbe_number": null, "onset_of_direct_absorption_at_1_per_μm_eV": 2.22, "onset_above_band_gap_eV": 0.0, "onset_of_direct_absorption_at_10_per_μm_eV": 4.58, "direct_absorption_at_589_nm_per_μm": 0, "efficiency_of_an_ideal_solar_cell_0.5_μm_thick_by_direct_absorption_percent": 13.8}, "ground_state": {"method": "r²SCAN+rVV10", "program": "dft", "energy_above_hull_meV_per_atom": 222, "magnetic_order": "ferromagnetic", "kind_of_order_is_decided_in_this_method": false}, "notes_on_the_results": {"notes": ["Every transition is moved up by 1.45 eV, which makes the least direct gap 2.22 eV, as in HSE06. That is also its band gap.", "The transition across r²SCAN+rVV10's least direct gap, at the zone-boundary point k = (0.5, 0, −0.5), is weak: its Kane energy 2|p|²/m is 0.11 eV, as a mean over polarisations. The first transition at that point whose mean Kane energy is 1 eV or more lies 2.52 eV higher.", "Some polarisation reaches 1 per μm at 2.22 eV, but from 3.52 to 4.23 eV none does, and only at 4.51 eV do they all. The first polarisation lies at 42° from b and the last at 31° from a, 64° apart. In between, the strongest absorption falls back to 0.00 per μm, at 3.61 eV.", "Up to 9 eV, the mean ε₂, smoothed by 0.1 eV, has 6 peaks, of which the lowest in energy and the most prominent are 0.90 at 2.4 eV, 3.1 at 5.1 eV, 4.5 at 6.9 eV and 2.0 at 8.4 eV.", "The mean index doesn't rise from 656 nm to 486, where it is 1.94 and 1.74, so it has no Abbe number.", "Sunlight (AM1.5G) offers 10.2 mA/cm² above the band gap of 2.22 eV, of which a film 500 nm thick on a mirror, with no reflection at its front, absorbs 7.8. With only the radiative loss of a perfect absorber with that gap, a film's efficiency would be 13.8%. That is as uncertain as the absorption near the edge.", "The shift exceeds the gap that it corrects, so the strength of the absorption near the edge is uncertain. Where that absorption is strong, the index is uncertain too, even at long wavelengths. In a magnet one shift for all transitions is crude, and those within an ion's own shell, which colour many such crystals, are missing.", "A weaker band lies below the main absorption, and the onset at 1 per μm may be either's.", "The remaining notes are on the crystal's structure and ground state.", "Its volume ends 8% smaller and its cell's a ends 8% shorter than in the measured structure from which it began. The calculation leaves out thermal and zero-point expansion.", "The magnetic order is undecided, since the lowest states are too close to rank with confidence. The spins lie 7.7 Å or more apart and hardly couple, so they would be paramagnetic at all but the lowest temperatures."]}, "run_times": {"this_property": ["HSE06 single point with band energies (59 atoms, 18 k-points, bands at 8 k-points, spin-polarised): 3.2 min on 32 vCPUs (Intel Xeon).", "r²SCAN+rVV10 single point with independent-particle optics (59 atoms, 80 k-points, 242 bands, k·p interpolation between the k-points, spin-polarised): 2.7 min on 16 vCPUs (AMD EPYC).", "r²SCAN+rVV10 single point with independent-particle optics, with its SCF unconverged (59 atoms, 80 k-points, 1 k-point for the optics, 76 empty bands, spin-polarised): 15 min on 16 vCPUs (Intel Xeon).", "r²SCAN+rVV10 single point with independent-particle optics (59 atoms, 80 k-points, 1 k-point for the optics, 76 empty bands, spin-polarised): 4.5 min on 16 vCPUs (Intel Xeon).", "Together these used 7.7 vCPU-hours."]}}